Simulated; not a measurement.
{"formula": "Sb2Se3", "space_group": "C2/m", "property": "lattice thermal conductivity", "of": {"temperature_K": 600}, "method": {"name": "the phonons' Boltzmann equation with three-phonon, four-phonon and isotope scattering, and wave-like tunnelling between branches, on forces from r²SCAN+rVV10", "program": "The DFT code, phono3py 4.13 and FourPhonon 1.3, with our own scripts for the force constants", "known_error": "In our tests near 300 K, some in PBEsol, crystals that were too anharmonic for this method or had imaginary modes came out at 0.3 to 4 times the measured value."}, "notes": ["An element's sites are numbered in the order in which the structure lists them.", "Wavevectors q are in the reciprocal axes of the conventional cell.", "The values leave out spin–orbit coupling.", "The remaining notes are on the crystal's structure and ground state.", "Without spin–orbit coupling, a narrow gap in r²SCAN+rVV10 of a compound of Sb, Te, Hg or Tl can be too wide as well as too narrow."], "caution": "Some of these results are doubtful; see the notes after them.", "values": {"conductivity_W_per_m_K": null}, "structure": {"cell": {"a": 14.096, "b": 4, "c": 9.913, "beta": 96.68}, "sites": [["Sb", "4i", 0.1142, 0, 0.4524], ["Sb", "4i", 0.3044, 0, 0.8632], ["Se", "4i", 0.1245, 0, 0.9616], ["Se", "4i", 0.2761, 0, 0.3452], ["Se", "4i", 0.4689, 0, 0.7088]], "relaxed_in": "r²SCAN+rVV10", "starting_structure": "a guess, made by putting other elements into another crystal's structure, and relaxing or resizing it with learned potentials"}, "ground_state": {"method": "r²SCAN+rVV10", "program": "dft", "energy_above_hull_meV_per_atom": 16, "magnetic_order": "none"}, "notes_on_the_results": {"notes": ["The conductivity isn't settled, since at 600 K the calculated widths of its phonons are on average 15.7% of their frequencies, counting none as over 100%, and we trust this perturbation theory only up to 8%. The fitted force constants give no imaginary phonon.", "Much of the heat would pass by tunnelling between modes, which this method overestimates in a crystal of weakly bound layers, chains or molecules. The solution itself came to 0.63 W/(m K), as a mean over directions. That and the figures below may be far off, and count as no values. In our tests, crystals that were too anharmonic mostly came out at 0.4 to 0.9 times their measured conductivities, but CuI at 4 times. The force constants were fitted to the forces in 142 randomly displaced supercells, with Born charges found by perturbation theory with r²SCAN.", "By direction, the solution came to 0.37 W/(m K) along a, 0.93 along b and 0.61 along c, and its principal values are 0.36, 0.61 and 0.93. The lowest lies 8° from the normal to b and c. The lowest isn't settled, since much of it is tunnelling between modes, which this method overestimates across weakly bound layers or chains.", "The heat capacity is 1.48 MJ/(m³ K). In displacements as large as classical thermal motion's, the cubic forces are 28% of the harmonic ones. The strongest bonds set that figure, which says little of a loosely held atom. Over all the modes, most of which carry little heat, the phonons' widths are on average 15.7% of their frequencies. Four-phonon collisions make 17% of the scattering of those that carry the heat.", "Half of the heat is carried by phonons below 25 cm⁻¹, and nine tenths below 93, in a spectrum that reaches 210. Half is carried by free paths of over 9.8 nm, in modes that hold 0.64% of the heat capacity. Half is carried by phonons that are faster than 1.6 km/s, and half by those that live longer than 5.3 ps. These medians follow whichever modes still carry the heat, so more scattering can raise them.", "By frequency, in steps of 20 cm⁻¹ from zero, the shares of the heat are 36, 37, 10, 5, 4, 3 and 1%, with 4% above 140. By branch, counted from the lowest at each wavevector, the first 6 carry 29, 24, 22, 3, 2 and 2%, and the other 24 together 18%.", "These are the 8 modes with the largest shares of the heat on this mesh of 1,050 wavevectors, each with its number of equivalent wavevectors, its frequency, speed and lifetime, and their joint share: branch 3 at q = (1/5, 1/15, 0), ×4, 22 cm⁻¹, 3.3 km/s, 11 ps, 3.0%; branch 1 at q = (1/5, 0, 0), ×2, 6 cm⁻¹, 1.6 km/s, 79 ps, 2.8%; branch 3 at q = (0, 1/15, 0), ×2, 20 cm⁻¹, 3.5 km/s, 12 ps, 2.5%; branch 3 at q = (1/5, 0, 0), ×2, 13 cm⁻¹, 2.8 km/s, 18 ps, 1.9%; branch 3 at q = (0, 0, 1/7), ×2, 13 cm⁻¹, 2.6 km/s, 20 ps, 1.8%; branch 2 at q = (0, 1/15, 1/7), ×4, 13 cm⁻¹, 1.8 km/s, 19 ps, 1.7%; branch 3 at q = (0, 1/15, 1/7), ×4, 27 cm⁻¹, 3.4 km/s, 5.5 ps, 1.6%; branch 2 at q = (1/5, 0, 0), ×2, 8 cm⁻¹, 1.7 km/s, 45 ps, 1.6%. The modes nearest Γ also stand for the longer waves that the mesh misses, so their shares, and those of the lowest frequencies, depend on the mesh. The four-phonon rates are sampled at random, so the lifetime and share of a mode that is scattered mostly that way can be far off.", "It would be 13% higher without four-phonon scattering, the same with one isotope of each element, and the same by relaxation times, which treat every collision as resisting the flow. Tunnelling between modes gives 43% of it, or 0.27 W/(m K), which is left out of the shares of the heat above. Our own correction for the longest sound waves, which phono3py's mesh samples poorly, gives 8% of the conductivity. In grains of 100 nm, whose walls scatter every phonon, it is 0.57 W/(m K), or 90% as much. Of the heat in those grains, tunnelling aside, half is carried below 27 cm⁻¹ and nine tenths below 103, and the lowest three branches carry 71%. Tunnelling isn't calculated again for the mean values without four-phonon scattering, with one isotope of each element and in grains, but is held at 0.27 W/(m K).", "By the fitted force constants, the lowest optical mode at Γ is 43 cm⁻¹, with 65% of its kinetic energy on Sb (34% on Sb1 and 31% on Sb2) and 35% on Se (21% on Se2 and 11% on Se1); and the lowest mode of the waves that double the cell, at the zone-boundary point q = (1, 0, 0), is 19 cm⁻¹, moving the atoms mostly along b, with 61% of its kinetic energy on Sb (33% on Sb1 and 28% on Sb2) and 39% on Se (13% on Se1 and 13% on Se2). Under 40 cm⁻¹ the fit can be off by tens of cm⁻¹, and can hide a weak instability.", "At 600 K its phonons are strongly damped. Heat then also shifts their frequencies, which is left out, and can change the value by a third or more.", "A separate calculation of its harmonic spectrum, by frozen waves, found no imaginary mode at its own wavevectors.", "The remaining notes are on the crystal's structure and ground state.", "The crystal lies 16 meV per atom above another structure of this formula, a measured one (COD 1537807) in space group Pnma, whose strongest bonds, judged by their lengths, form chains."]}, "run_times": {"this_property": ["Drawing of randomly displaced supercells: 1 s on 4 vCPUs (AMD EPYC).", "r²SCAN+rVV10 single point, 146 runs: from 7 s (30 atoms, 2×2×2 k-mesh) to 49 s (50 atoms, 24 k-points) on 16 vCPUs, summing to 37 min.", "r²SCAN DFPT permittivity and Born charges with their ground state (10 atoms, 144 k-points, further k-points of its own for the field's response): 1.7 min on 16 vCPUs (AMD EPYC).", "phono3py and FourPhonon, phonon Boltzmann transport with three-phonon scattering and randomly sampled four-phonon processes, after a fit of force constants to given forces (10 atoms, 1,050 three-phonon q-points): 6.2 min on 16 vCPUs (AMD EPYC).", "Together these used 12 vCPU-hours."]}}